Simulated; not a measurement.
{"formula": "NiHfAsO6", "space_group": "P4_2nm", "property": "band gap", "method": {"name": "HSE06, without phonons or spin–orbit coupling, but for the values that name the coupling", "program": "dft", "known_error": "In our tests on 44 magnetic insulators of 3d metals, HSE06 missed the measured gap, mostly an edge of absorption, by 0.7 eV on average, and was usually too wide."}, "notes": ["The least direct gap is taken within one spin.", "HSE06's band edges were sought on its k-mesh, at points where the ground state's bands lie at or near their edges, and where its own levels pointed to a narrower gap. So a place that symmetry doesn't fix is usually taken from those bands, and is only rough.", "HSE06 can hold up moments and open a false gap in a compound that is really a metal, as many with one d electron or a mixed valence are.", "That is with the moments along c, and is only an estimate, since a magnet's band edges may be other states in the two methods.", "Coordinates of k are in the reciprocal axes of the conventional cell.", "The remaining notes are on the crystal's structure and ground state.", "r²SCAN+U can choose the wrong magnetic order, or give one to a crystal that really has none."], "caution": "The crystal's structure or ground state is in some doubt; see the notes after the results.", "values": {"band_gap_eV": 1.51, "gap_type": "indirect", "valence_top_at": "Γ", "conduction_bottom_at": "near k = (0.2, 0.19, 0.33)", "least_direct_gap_eV": 1.63, "least_direct_gap_at": "near k = (0.23, 0.23, 0.49)", "band_gap_with_spin_orbit_eV": 1.51, "sizes_of_the_largest_moments_within_atomic_spheres_μB": {"Ni": 0.99}}, "structure": {"cell": {"a": 4.616, "c": 8.863}, "sites": [["Ni", "2a", 0, 0, 0], ["Hf", "2a", 0, 0, 0.3298], ["As", "2a", 0, 0, 0.666], ["O", "4c", 0.1794, 0.1794, 0.8268], ["O", "4c", 0.1896, 0.1896, 0.5178], ["O", "4c", 0.2139, 0.2139, 0.1658]], "relaxed_in": "r²SCAN+U (U = 2.4 eV on Ni)", "starting_structure": "a calculated one from the Alexandria database"}, "ground_state": {"method": "r²SCAN+U", "program": "dft", "energy_above_hull_meV_per_atom": 156, "band_gap_eV": 0.07, "band_gap_with_spin_orbit_eV": 0.07, "magnetic_order": "ferromagnetic", "kind_of_order_is_decided_in_this_method": false}, "notes_on_the_results": {"notes": ["Both edges belong to the majority spin.", "Spin–orbit coupling doesn't change the gap in r²SCAN+U on this structure, and so is taken not to change HSE06's.", "The coupling changes the ground state's gap by at most a third, and on average narrows its direct gaps by under a third of the least one, so the bands are taken not to be inverted by it.", "The remaining notes are on the crystal's structure and ground state.", "The magnetic order is undecided, since the lowest states are too close to rank with confidence.", "A distortion to a lower symmetry strains the crystal by up to 1.1% and shifts atoms by up to 0.07 Å, which is averaged out in the structure that is given."]}, "run_times": {"this_property": ["HSE06 single point with band energies, 4 runs (18 atoms, 50 k-points, spin-polarised): from 93 s (bands at 11 k-points) to 1.8 min (bands at 21 k-points) on 16 vCPUs (AMD EPYC), summing to 7.0 min."]}}